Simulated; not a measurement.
{"formula": "MgInGaSe4", "space_group": "I-4", "property": "refractive index and optical absorption", "method": {"name": "r²SCAN+rVV10 by independent particles, moved to HSE06's gap, without excitons, local fields, phonons or spin–orbit coupling", "program": "dft", "known_error": "In our tests on 54 crystals with direct gaps over 1.2 eV, it missed the refractive index measured below the gap by 3% on average, while Abbe numbers were about a quarter too high, and absorption near the edge was often only half the measured."}, "notes": ["The onsets share the error of HSE06's gap. In our tests on 150 semiconductors to which it gave 1 to 4 eV, HSE06 missed the measured gap by 0.3 eV on average, and was up to about 1 eV too narrow in ionic ones.", "The remaining notes are on the crystal's structure and ground state.", "The gap in r²SCAN+rVV10 is typically 20 to 30% too narrow, by our tests."], "caution": "Some of these results are doubtful; see the notes after them.", "values": {"refractive_index_at_long_wavelengths": 2.43, "electronic_permittivity": 5.9, "refractive_index_at_589_nm": 2.61, "refractive_index_at_589_nm_by_polarisation": {"across c": 2.6, "along c": 2.61}, "birefringence_at_long_wavelengths": 0.001, "birefringence_at_589_nm": 0.011, "abbe_number": null, "onset_of_direct_absorption_at_1_per_μm_eV": 2.7, "onset_above_band_gap_eV": 0.03, "onset_of_direct_absorption_at_10_per_μm_eV": 3.51, "direct_absorption_at_589_nm_per_μm": 0, "efficiency_of_an_ideal_solar_cell_0.5_μm_thick_by_direct_absorption_percent": 8.7}, "structure": {"cell": {"a": 5.873, "c": 10.936}, "sites": [["Mg", "2a", 0, 0, 0], ["In", "2b", 0, 0, 0.5], ["Ga", "2c", 0, 0.5, 0.25], ["Se", "8g", 0.2461, 0.2509, 0.8594]], "relaxed_in": "r²SCAN+rVV10", "starting_structure": "a calculated one from the Alexandria database"}, "ground_state": {"method": "r²SCAN+rVV10", "program": "dft", "energy_above_hull_meV_per_atom": 7, "magnetic_order": "none"}, "notes_on_the_results": {"notes": ["Every transition is moved up by 0.45 eV, which makes the least direct gap 2.67 eV, as in HSE06. That is also its band gap.", "The transition across r²SCAN+rVV10's least direct gap, at Γ, is allowed: its Kane energy 2|p|²/m is 6.66 eV, as a mean over polarisations (10 across c and 0.00 along c). That is summed over the 2 transitions within about 0.03 eV of the lowest. Another strong transition lies only 0.04 eV higher, and isn't counted.", "The polarisations' onsets lie close together: their spread, from where one reaches 1 per μm to where all do, is 0.03 eV.", "Up to 10 eV, the mean ε₂, smoothed, has peaks of 5.6 at 4.0 eV and 9.8 at 6.2 eV.", "The mean index rises by 0.1828 from 656 to 486 nm, for an Abbe number of 8.8, which doesn't count, since the crystal absorbs at or near those wavelengths.", "Sunlight (AM1.5G) offers 4.3 mA/cm² above the band gap of 2.67 eV, of which a film 500 nm thick on a mirror, with no reflection at its front, absorbs 4.0. With only the radiative loss of a perfect absorber with that gap, a film's efficiency would be 8.7%.", "Spin–orbit coupling, which is left out, narrows the least direct gap by 0.14 eV, and may move the onsets by as much."]}, "run_times": {"this_property": ["HSE06 single point with band energies (7 atoms, 4×4×4 k-mesh, bands at 1 k-point): 24 s on 16 vCPUs (AMD EPYC).", "r²SCAN+rVV10 single point with independent-particle optics, 2 runs (7 atoms, 5×5×5 k-mesh): 33 s (1 k-point for the optics, 14 empty bands) and 3.9 min (35 empty bands) on 4 vCPUs (AMD EPYC).", "Together these used 24 vCPU-minutes."]}}